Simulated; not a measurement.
{"formula": "Ag2GeTeS2", "space_group": "Imm2", "property": "point defect", "of": {"defect": "S vacancy"}, "method": {"name": "HSE06 supercell at one k-point, with the atoms held where r²SCAN+rVV10 left them after a search in PBEsol, and corrected for its size", "program": "VASP 6.6.1, with our DFT code for the band gap and the permittivities, and pydefect 0.10.1 for the correction", "known_error": "Seven anion vacancies' levels were 0.5 eV from measured ones on average."}, "notes": ["VASP then ran HSE06 on one of the defect's structures and on the perfect cell, with the atoms held. Those are the states that were stable in r²SCAN or might become so, and the hybrid hasn't tested any other charge. The valence-band top is the perfect cell's highest level, moved by r²SCAN's step from its k-point to the true top, and the gap of 1.0 eV is HSE06's by our DFT code. These values leave out spin–orbit coupling, which hardly changes the ground state's gap.", "The remaining notes are on the crystal's structure and ground state.", "r²SCAN+rVV10 puts Cu's and Ag's filled d levels too high, so such a compound's gap is typically 0.6 to 1.1 eV too narrow, and can close."], "caution": "Some of these results are doubtful; see the notes after them.", "structure": {"cell": {"a": 4.113, "b": 11.938, "c": 6.065}, "sites": [["Ag", "4d", 0, 0.3204, 0], ["Ge", "2a", 0, 0, 0.0779], ["Te", "2b", 0, 0.5, 0.3006], ["S", "4d", 0, 0.1577, 0.2643]], "relaxed_in": "r²SCAN+rVV10", "starting_structure": "a calculated one, made by putting other elements into a structure from the Materials Project or the Crystallography Open Database and relaxing it with the learned potential PET-OMat"}, "values": {"host_band_gap_eV": 0.98, "stable_charges": [0], "further_charges_may_be_stable": true, "transition_levels": []}, "ground_state": {"method": "r²SCAN+rVV10", "program": "our DFT code", "energy_above_hull_meV_per_atom": 37, "magnetic_order": "none"}, "notes_on_the_results": {"notes": ["Charges from +2 to 0 were calculated, in a supercell of 48 atoms whose images lie 10.2 Å apart. There, at one mean-value k-point, away from Γ, VASP relaxed six defect structures with PBEsol, and then, with r²SCAN+rVV10, the best at each charge that the defect held. A relaxation stops, often at its first step in the second functional, once it is predicted to gain under 4 meV more in the first or 8 meV in the second, and that gain is counted. One that runs out of steps may have up to 50 meV left. The size correction (after Kumagai and Oba) uses a static permittivity of 9.9 to 12.3 by axis, from our DFT code's perturbation theory with r²SCAN. That functional gives this crystal a direct gap of only 0.42 eV, so the permittivity is a rough one, from a coarse k-mesh that avoids the points of high symmetry.", "The defect is neutral at every Fermi level, with no level found in the gap. No positive state was found to be stable in the gap. No negative state was found to be stable in the gap.", "Counting from the valence-band top, the study from r²SCAN+rVV10's energies, in the same gap, has no level in the gap.", "At a charge of 0, its nearest Ge (at first 2.20 Å away) moves about 0.5 Å inwards, and its 3 nearest Ag (at first 2.52 Å away) move about 0.5 Å outwards.", "No run was made at a negative charge, since the search stops where PBEsol shows no level of the defect's own for more electrons, so such a state isn't ruled out."]}, "run_times": {"this_property": ["Our DFT code, r²SCAN single point, 2 runs (6 atoms): 9 s (64 k-points) and 15 s (240 k-points) on 4 vCPUs (AMD EPYC).", "Our DFT code, r²SCAN single point with band energies, 2 runs (6 atoms, 144 k-points): 9 s (bands at 4 k-points) and 29 s (bands at 162 k-points) on 4 vCPUs (AMD EPYC).", "Our DFT code, HSE06 single point with band energies (6 atoms, 135 k-points, bands at 1 k-point): 70 s on 16 vCPUs (AMD EPYC).", "Our DFT code, HSE06 single point (6 atoms, 135 k-points): 60 s on 16 vCPUs (AMD EPYC).", "Our DFT code, r²SCAN single point with band energies (6 atoms, 135 k-points, bands at 4 k-points): 11 s on 4 vCPUs (Intel Xeon 6975P-C).", "Our DFT code, r²SCAN DFPT permittivity and Born charges with their ground state (6 atoms, 48 k-points): 1.7 min on 4 vCPUs (AMD EPYC).", "Our DFT code, r²SCAN DFPT Γ-point phonons with their ground state (6 atoms, 48 k-points): 5.9 min on 4 vCPUs (AMD EPYC 9R45).", "pydefect, finite-size charge corrections, 3 runs: 2 s each on 4 vCPUs (AMD EPYC), summing to 6 s.", "Its runs, timed or not, include those on the perfect crystal, and the semilocal search for the defect's structures."]}}